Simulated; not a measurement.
{"formula": "Pb2PdBr6", "space_group": "P2_1/c", "property": "infrared spectrum", "method": {"name": "r²SCAN+rVV10, from the harmonic vibrations at Γ and the Born charges, with the response to a field in r²SCAN", "program": "dft", "known_error": "In our tests of r²SCAN on 200 measured infrared and Raman lines of 41 crystals, half of the frequencies were within 1.6% and nine in ten within 7%, soft ones worst, but no intensity was compared with a measurement."}, "notes": ["By symmetry, the optical modes are 12Ag + 12Bg, seen in Raman spectra alone; and 14Au + 13Bu, seen in infrared spectra alone.", "Only a few kinds of bond are examined in naming a mode's motion, so it may also stretch others.", "The lines are at their harmonic, transverse frequencies. Stability away from Γ wasn't calculated. Intensities are areas, averaged over directions and for a mole of the formula as it's written. A relative one has the largest as 100, and is null where symmetry forbids the line. Brackets give the direction of the field that is absorbed. Only the main shares of the kinetic energy are given.", "The values leave out spin–orbit coupling.", "The remaining notes are on the crystal's structure and ground state.", "In our tests on compounds of Rh, Ir, Pd, Pt or Au with oxygen or a halogen, the gap in r²SCAN+rVV10 was typically 30 to 50% narrower than HSE06's, which may itself be too wide."], "values": {"infrared_active_lines": 27, "strongest_line_cm-1": 36, "its_intensity_km_per_mol": 164, "total_intensity_km_per_mol": 1043, "highest_polar_longitudinal_frequency_cm-1": 250, "lines": [{"frequency_cm-1": 29, "symmetry": "Bg", "relative_intensity": null, "raman_active": true, "kinetic_energy": "Pb 94%"}, {"frequency_cm-1": 30, "symmetry": "Ag", "relative_intensity": null, "raman_active": true, "kinetic_energy": "Pb 91%"}, {"frequency_cm-1": 32, "symmetry": "Au (∥ b)", "relative_intensity": 8, "raman_active": false, "kinetic_energy": "Pb 49%, Br 45%"}, {"frequency_cm-1": 36, "symmetry": "Bu (⊥ b)", "relative_intensity": 100, "raman_active": false, "kinetic_energy": "Pb 66%, Br 26%", "motion": "stretches Pb–Br"}, {"frequency_cm-1": 36, "symmetry": "Au (∥ b)", "relative_intensity": 0, "raman_active": false, "kinetic_energy": "Pb 52%, Br 44%"}, {"frequency_cm-1": 39, "symmetry": "Ag", "relative_intensity": null, "raman_active": true, "kinetic_energy": "Pb 69%, Br 31%"}, {"frequency_cm-1": 41, "symmetry": "Bg", "relative_intensity": null, "raman_active": true, "kinetic_energy": "Pb 81%, Br 19%"}, {"frequency_cm-1": 42, "symmetry": "Ag", "relative_intensity": null, "raman_active": true, "kinetic_energy": "Br 91%"}, {"frequency_cm-1": 46, "symmetry": "Bu (⊥ b)", "relative_intensity": 74, "raman_active": false, "kinetic_energy": "Pb 51%, Br 34%", "motion": "stretches Pb–Br"}, {"frequency_cm-1": 47, "symmetry": "Bg", "relative_intensity": null, "raman_active": true, "kinetic_energy": "Br 79%, Pb 21%"}, {"frequency_cm-1": 48, "symmetry": "Au (∥ b)", "relative_intensity": 61, "raman_active": false, "kinetic_energy": "Pb 44%, Br 37%, Pd 19%"}, {"frequency_cm-1": 54, "symmetry": "Au (∥ b)", "relative_intensity": 17, "raman_active": false, "kinetic_energy": "Br 71%, Pd 19%", "motion": "shifts PdBr₄ groups"}, {"frequency_cm-1": 57, "symmetry": "Bu (⊥ b)", "relative_intensity": 18, "raman_active": false, "kinetic_energy": "Br 53%, Pb 24%, Pd 22%", "motion": "shifts PdBr₄ groups"}, {"frequency_cm-1": 60, "symmetry": "Au (∥ b)", "relative_intensity": 17, "raman_active": false, "kinetic_energy": "Br 68%, Pb 27%"}, {"frequency_cm-1": 60, "symmetry": "Ag", "relative_intensity": null, "raman_active": true, "kinetic_energy": "Br 74%, Pb 26%", "motion": "turns PdBr₄ groups"}, {"frequency_cm-1": 66, "symmetry": "Bu (⊥ b)", "relative_intensity": 1, "raman_active": false, "kinetic_energy": "Br 50%, Pb 29%, Pd 21%"}, {"frequency_cm-1": 74, "symmetry": "Bu (⊥ b)", "relative_intensity": 15, "raman_active": false, "kinetic_energy": "Br 74%, Pb 25%"}, {"frequency_cm-1": 75, "symmetry": "Bg", "relative_intensity": null, "raman_active": true, "kinetic_energy": "Br 53%, Pb 47%", "motion": "stretches Pb–Br"}, {"frequency_cm-1": 76, "symmetry": "Ag", "relative_intensity": null, "raman_active": true, "kinetic_energy": "Br 71%, Pb 29%", "motion": "turns PdBr₄ groups"}, {"frequency_cm-1": 77, "symmetry": "Au (∥ b)", "relative_intensity": 0, "raman_active": false, "kinetic_energy": "Br 66%, Pb 34%", "motion": "stretches Pb–Br"}, {"frequency_cm-1": 79, "symmetry": "Bg", "relative_intensity": null, "raman_active": true, "kinetic_energy": "Br 87%"}, {"frequency_cm-1": 79, "symmetry": "Au (∥ b)", "relative_intensity": 0, "raman_active": false, "kinetic_energy": "Br 54%, Pd 35%", "motion": "shifts PdBr₄ groups"}, {"frequency_cm-1": 79, "symmetry": "Bu (⊥ b)", "relative_intensity": 4, "raman_active": false, "kinetic_energy": "Br 92%", "motion": "bends PdBr₄ groups"}, {"frequency_cm-1": 81, "symmetry": "Ag", "relative_intensity": null, "raman_active": true, "kinetic_energy": "Br 53%, Pb 47%", "motion": "stretches Pb–Br"}, {"frequency_cm-1": 85, "symmetry": "Bg", "relative_intensity": null, "raman_active": true, "kinetic_energy": "Br 96%", "motion": "turns PdBr₄ groups"}, {"frequency_cm-1": 86, "symmetry": "Bg", "relative_intensity": null, "raman_active": true, "kinetic_energy": "Br 69%, Pb 31%", "motion": "stretches Pb–Br"}, {"frequency_cm-1": 88, "symmetry": "Ag", "relative_intensity": null, "raman_active": true, "kinetic_energy": "Br 93%", "motion": "turns PdBr₄ groups"}, {"frequency_cm-1": 99, "symmetry": "Bu (⊥ b)", "relative_intensity": 19, "raman_active": false, "kinetic_energy": "Pd 54%, Br 43%", "motion": "bends PdBr₄ groups"}, {"frequency_cm-1": 100, "symmetry": "Au (∥ b)", "relative_intensity": 54, "raman_active": false, "kinetic_energy": "Br 75%, Pb 22%", "motion": "stretches Pb–Br"}, {"frequency_cm-1": 104, "symmetry": "Au (∥ b)", "relative_intensity": 5, "raman_active": false, "kinetic_energy": "Pd 54%, Br 44%", "motion": "bends PdBr₄ groups"}, {"frequency_cm-1": 105, "symmetry": "Bu (⊥ b)", "relative_intensity": 80, "raman_active": false, "kinetic_energy": "Br 85%", "motion": "stretches Pb–Br"}, {"frequency_cm-1": 108, "symmetry": "Bg", "relative_intensity": null, "raman_active": true, "kinetic_energy": "Br 95%", "motion": "stretches Pb–Br"}, {"frequency_cm-1": 112, "symmetry": "Bu (⊥ b)", "relative_intensity": 36, "raman_active": false, "kinetic_energy": "Br 81%, Pd 17%", "motion": "bends PdBr₄ groups"}, {"frequency_cm-1": 114, "symmetry": "Au (∥ b)", "relative_intensity": 1, "raman_active": false, "kinetic_energy": "Br 86%", "motion": "bends PdBr₄ groups"}, {"frequency_cm-1": 114, "symmetry": "Ag", "relative_intensity": null, "raman_active": true, "kinetic_energy": "Br 81%, Pb 19%", "motion": "stretches Pb–Br"}, {"frequency_cm-1": 116, "symmetry": "Bg", "relative_intensity": null, "raman_active": true, "kinetic_energy": "Br 99%", "motion": "bends PdBr₄ groups"}, {"frequency_cm-1": 126, "symmetry": "Ag", "relative_intensity": null, "raman_active": true, "kinetic_energy": "Br 98%", "motion": "stretches Pb–Br"}, {"frequency_cm-1": 126, "symmetry": "Au (∥ b)", "relative_intensity": 0, "raman_active": false, "kinetic_energy": "Br 94%", "motion": "stretches Pb–Br"}, {"frequency_cm-1": 129, "symmetry": "Ag", "relative_intensity": null, "raman_active": true, "kinetic_energy": "Br 99%", "motion": "bends PdBr₄ groups"}, {"frequency_cm-1": 132, "symmetry": "Bu (⊥ b)", "relative_intensity": 2, "raman_active": false, "kinetic_energy": "Br 95%", "motion": "bends PdBr₄ groups"}, {"frequency_cm-1": 136, "symmetry": "Au (∥ b)", "relative_intensity": 2, "raman_active": false, "kinetic_energy": "Br 95%", "motion": "bends PdBr₄ groups"}, {"frequency_cm-1": 136, "symmetry": "Bu (⊥ b)", "relative_intensity": 60, "raman_active": false, "kinetic_energy": "Br 96%", "motion": "stretches Pb–Br"}, {"frequency_cm-1": 149, "symmetry": "Bg", "relative_intensity": null, "raman_active": true, "kinetic_energy": "Br 98%", "motion": "stretches Pb–Br"}, {"frequency_cm-1": 162, "symmetry": "Ag", "relative_intensity": null, "raman_active": true, "kinetic_energy": "Br 100%", "motion": "stretches Pd–Br antisymmetrically"}, {"frequency_cm-1": 166, "symmetry": "Bg", "relative_intensity": null, "raman_active": true, "kinetic_energy": "Br 100%", "motion": "stretches Pd–Br antisymmetrically"}, {"frequency_cm-1": 177, "symmetry": "Ag", "relative_intensity": null, "raman_active": true, "kinetic_energy": "Br 100%", "motion": "stretches Pd–Br symmetrically"}, {"frequency_cm-1": 187, "symmetry": "Bg", "relative_intensity": null, "raman_active": true, "kinetic_energy": "Br 100%", "motion": "stretches Pd–Br symmetrically"}, {"frequency_cm-1": 240, "symmetry": "Au (∥ b)", "relative_intensity": 20, "raman_active": false, "kinetic_energy": "Pd 63%, Br 37%", "motion": "stretches Pd–Br antisymmetrically"}, {"frequency_cm-1": 242, "symmetry": "Bu (⊥ b)", "relative_intensity": 11, "raman_active": false, "kinetic_energy": "Pd 63%, Br 37%", "motion": "stretches Pd–Br antisymmetrically"}, {"frequency_cm-1": 244, "symmetry": "Au (∥ b)", "relative_intensity": 10, "raman_active": false, "kinetic_energy": "Pd 64%, Br 36%", "motion": "stretches Pd–Br antisymmetrically"}, {"frequency_cm-1": 247, "symmetry": "Bu (⊥ b)", "relative_intensity": 18, "raman_active": false, "kinetic_energy": "Pd 63%, Br 37%", "motion": "stretches Pd–Br antisymmetrically"}]}, "structure": {"cell": {"a": 9.493, "b": 6.612, "c": 8.338, "beta": 90.5}, "sites": [["Pb", "4e", 0.2771, 0.0459, 0.6174], ["Pd", "2a", 0, 0, 0], ["Br", "4e", 0.0537, 0.193, 0.3453], ["Br", "4e", 0.2452, 0.6156, 0.4737], ["Br", "4e", 0.4418, 0.1466, 0.327]], "relaxed_in": "r²SCAN+rVV10", "starting_structure": "a calculated one from the Materials Project"}, "ground_state": {"method": "r²SCAN+rVV10", "program": "dft", "energy_above_hull_meV_per_atom": 1, "magnetic_order": "none"}, "notes_on_the_results": {"notes": ["The Born charges, as means over directions and each element's atoms, are 3.88 for Pb, 0.73 for Pd and −1.41 for Br. A line's dipole needn't follow from the mean Born charges, since their principal values run from −0.49 to 1.43 for Pd and from −2.95 to −0.47 for Br."]}, "run_times": {"this_property": ["r²SCAN+rVV10 finite-difference Γ-point phonons with their ground state, 2 runs (18 atoms): 4.0 min (48 k-points) and 16 min (180 k-points) on 16 vCPUs (Intel Xeon).", "r²SCAN DFPT permittivity and Born charges with their ground state (18 atoms, 48 k-points, further k-points of its own for the field's response): 72 s on 16 vCPUs (Intel Xeon).", "Together these used 5.7 vCPU-hours."]}}